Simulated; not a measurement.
{"formula": "GaSiSe", "space_group": "R-3m", "property": "shifts of the vibrations at Γ with pressure", "method": {"name": "harmonic modes at Γ, from force constants by displacements in r²SCAN+rVV10, in cells with 2% less and more volume, with the shape and atoms relaxed", "program": "The DFT code, with our own scripts for the modes and their slopes", "known_error": "In our tests on 14 insulators without moments, half of 62 measured slopes, all under 10 cm⁻¹ per GPa, were met within 0.4, and nine in ten within 1.1."}, "notes": ["A Grüneisen parameter is −d ln ν/d ln V, and a slope is that times the frequency over the bulk modulus, both at zero pressure and 0 K.", "Under 50 cm⁻¹ neither a Grüneisen parameter nor a slope counts as a value, since a small error in the forces can change them much.", "In our tests, two codes' Grüneisen parameters differed by up to 0.15 for lines above 170 cm⁻¹, and mostly by up to 0.4 for those from 90 to 150, and none under 90 was compared. For a line near 90 cm⁻¹ that pressure softens fast, they were −5.9 and −4.4.", "Polar modes are taken at their transverse frequencies.", "The remaining notes are on the crystal's structure and ground state.", "The gap in r²SCAN+rVV10 is typically 20 to 30% too narrow, by our tests."], "values": {"highest_mode_slope_cm-1_per_GPa": 6.8, "highest_mode_gruneisen_parameter": 0.46, "least_gruneisen_parameter_of_modes_from_50_cm-1": -0.4, "modes": [{"frequency_cm-1": 50, "symmetry": "Eg", "allowed_in": "Raman", "gruneisen_parameter": null, "slope_cm-1_per_GPa": null, "kinetic_energy_and_motion": "Se 53%, Ga 47%"}, {"frequency_cm-1": 96, "symmetry": "Eu", "allowed_in": "infrared", "gruneisen_parameter": -0.4, "slope_cm-1_per_GPa": -1.0, "kinetic_energy_and_motion": "Si 84%"}, {"frequency_cm-1": 101, "symmetry": "A1g", "allowed_in": "Raman", "gruneisen_parameter": 2.1, "slope_cm-1_per_GPa": 6.0, "kinetic_energy_and_motion": "Se 68%, Ga 30%"}, {"frequency_cm-1": 206, "symmetry": "Eu", "allowed_in": "infrared", "gruneisen_parameter": 0.64, "slope_cm-1_per_GPa": 3.7, "kinetic_energy_and_motion": "Ga 53%, Se 47%"}, {"frequency_cm-1": 206, "symmetry": "Eg", "allowed_in": "Raman", "gruneisen_parameter": 0.65, "slope_cm-1_per_GPa": 3.8, "kinetic_energy_and_motion": "Ga 53%, Se 47%"}, {"frequency_cm-1": 207, "symmetry": "A2u", "allowed_in": "infrared", "gruneisen_parameter": 0.39, "slope_cm-1_per_GPa": 2.3, "kinetic_energy_and_motion": "Se 53%, Si 29%, Ga 19%"}, {"frequency_cm-1": 259, "symmetry": "A1g", "allowed_in": "Raman", "gruneisen_parameter": 0.37, "slope_cm-1_per_GPa": 2.7, "kinetic_energy_and_motion": "Ga 64%, Se 31%"}, {"frequency_cm-1": 342, "symmetry": "A2u", "allowed_in": "infrared", "gruneisen_parameter": 0.55, "slope_cm-1_per_GPa": 5.4, "kinetic_energy_and_motion": "Si 55%, Ga 42%; stretches Ga–Si"}, {"frequency_cm-1": 463, "symmetry": "A1g", "allowed_in": "Raman", "gruneisen_parameter": 0.4, "slope_cm-1_per_GPa": 5.3, "kinetic_energy_and_motion": "Si 94%; stretches Ga–Si"}, {"frequency_cm-1": 514, "symmetry": "Eg", "allowed_in": "Raman", "gruneisen_parameter": 0.46, "slope_cm-1_per_GPa": 6.8, "kinetic_energy_and_motion": "Si 100%; stretches Si–Si"}], "bulk_modulus_GPa": 35, "percent_change_of_axes_for_1_percent_of_volume": {"a": 0.17, "c": 0.67}}, "structure": {"cell": {"a": 3.801, "c": 33.32}, "sites": [["Ga", "6c", 0, 0, 0.2503], ["Si", "6c", 0, 0, 0.1785], ["Se", "6c", 0, 0, 0.3825]], "relaxed_in": "r²SCAN+rVV10", "starting_structure": "a calculated one, made by putting other elements into a structure from the Materials Project or the Crystallography Open Database and relaxing it with the learned potential PET-OMat"}, "ground_state": {"method": "r²SCAN+rVV10", "program": "dft", "energy_above_hull_meV_per_atom": 4, "magnetic_order": "none"}, "notes_on_the_results": {"notes": ["A separate calculation of its harmonic spectrum, by frozen waves, found no imaginary mode at its own wavevectors."]}, "run_times": {"this_property": ["r²SCAN+rVV10 relaxation in a fixed cell, 7 runs (6 atoms, 338 k-points): from 6 s (1 step) to 13 s (5 steps) on 16 vCPUs (AMD EPYC), summing to 64 s.", "r²SCAN+rVV10 finite-difference Γ-point phonons with their ground state, 4 runs (6 atoms): from 22 s (169 k-points) to 87 s (784 k-points) on 16 vCPUs, summing to 3.1 min.", "Together these used 66 vCPU-minutes."]}}